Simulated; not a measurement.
{"formula": "FePtCu", "space_group": "Imm2", "property": "magnetic moments under pressure", "method": {"name": "r²SCAN, from cells of slightly less and more volume with the shape and atoms relaxed, at 0 K", "program": "dft", "known_error": "In our tests of r²SCAN on three strongly magnetic metals, the net moment's fall with pressure was within 12% of the measured one in two of them, but three times too small in YFe₂, and in 29 crystals whose d ln m/d ln V was 1 or more, another meta-GGA found no magnetic order in half, and typically differed by a factor of two in the rest."}, "notes": ["The values leave out spin–orbit coupling.", "The remaining notes are on the crystal's structure and ground state.", "r²SCAN puts the magnetic metals Cr, Fe and Co too low in energy beside many of their compounds, so one that has been made can seem unstable, most of all where that element is among its competing phases.", "r²SCAN can give a metal moments that are too large, or that the real one lacks, and can choose the wrong order."], "structure": {"cell": {"a": 2.712, "b": 3.673, "c": 7.92}, "sites": [["Fe", "2a", 0, 0, 0], ["Pt", "2a", 0, 0, 0.3322], ["Cu", "2a", 0, 0, 0.664]], "relaxed_in": "r²SCAN", "starting_structure": "a calculated one from the Alexandria database"}, "values": {"log_moment_slope_with_log_volume": 0.35, "hydrostatic_bulk_modulus_GPa": 198}, "ground_state": {"method": "r²SCAN", "program": "dft", "energy_above_hull_meV_per_atom": 24, "magnetic_order": "ferromagnetic"}, "notes_on_the_results": {"notes": ["With 2% less and more volume (steps of 0.02 in ln V), and the shape and atoms relaxed, in the same magnetic order, the pressure changes by +4.15 and −3.76 GPa, which is a bulk modulus of 198 GPa. Each 1% of volume changes a by 0.32%, b by 0.39% and c by 0.29%.", "The integral of the spin density's size, which is 1.32 μB per atom, changes by −0.71% when squeezed and by +0.68% when stretched, so d ln m/d ln V is 0.35. The net moment changes by −0.021 and +0.020 μB per formula unit."]}, "run_times": {"this_property": ["r²SCAN relaxation in a fixed cell, 8 runs (3 atoms, 5,184 k-points, spin-polarised): from 27 s (2 steps) to 82 s (4 steps) on 16 vCPUs (Intel Xeon), summing to 5.8 min."]}}